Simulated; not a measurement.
{"film": "amorphous InGaZnO₄", "defect": "one added H", "series": "Added H atoms in amorphous InGaZnO₄, from site to site", "method": "Plane-wave PAW DFT in our DFT code, at the one k-point (¼, ¼, ¼) and at the film's own fixed lattice. r²SCAN found the structures, with the middle of a smooth cutoff at 330 eV in the searches and then at 540 eV. HSE06, DD-PBE0 and HISS are single points at those structures, at 510 eV. DD-PBE0 has 1/ε∞ = 0.276 of exact exchange, by the film's calculated ε∞, and HISS is a double range-separated hybrid. An even number of electrons was relaxed without spin, and then tested for a lower magnetic state in r²SCAN, but in the hybrids only at saddles with a narrow gap. \"HSE06, relaxed\" is no single point, but has each structure converged again in HSE06. At each charge DFT relaxed starting structures about the site, and for a full shell that stayed there a learned potential proposed more. The lowest form at the site was taken, which needn't be the lowest in the cell. Where hops were searched, it then settled, step by step, into any lower minimum that it reaches with its electrons kept, either over less than 0.2 eV or, if that minimum is no hop away, by a way no higher than its lowest hop. Values are for the settled form unless they say otherwise. H was searched throughout one sphere, of radius 3.5 Å about an O, so its forms lie at different places. At +1 it's a hydroxyl. At −1 it was searched as H⁻ on metal, and separately as a hydroxyl beside two electrons that metals trap within 4.2 Å of the H, and a level takes the lower of those in each method unless it says otherwise. That second search mostly began by drawing two metals together as the O between them made way. It had no learned potential, hops or settling, so how fast its form arises is unknown, and charge 0 wasn't started from it. A formation energy has the Fermi level at the conduction edge, counts O from ½O₂ and H from ½H₂ at rest, and has Kumagai and Oba's correction for a charge's images. A level (q/q′) is the Fermi level at which those charges tie. Levels are counted from the same method's conduction edge in the perfect cell, with its atoms at rest, so a negative one is in the gap and a positive one in the band. That edge is at Γ, from a 2×2×2 mesh. Electrons that spread over more than a quarter of the atoms are the band's, and give no value. Atoms' shares and charges, lengths and harmonic wavenumbers are r²SCAN's. A free energy adds the ideal gas and three modes for each atom that comes or goes, and no other change in the film's vibrations or edges. To see whether the glass itself had relaxed, each full shell's form was undone, with any missing O put back in the best of up to 25 holes. A form one hop away wasn't, and may include such a gain. It's the end of one of the lowest few hops, and others may end lower. In, Ga and Zn count as bonded to O within 2.65, 2.35 and 2.5 Å, and to H within 2.45, 2.2 and 2.25. A bond to O is broken or made if it passes that by 0.15 Å on both sides. Coordinates are in Å from the O, the vacant site, the H or the middle of two H.", "film's_making": "The film is modelled by 8 cubic, periodic and stoichiometric cells of 168 atoms, with no surface and no hydrogen of their own. A learned potential cooled each from a melt, at 10 K/ps from 1,900 to 700 K, at no pressure. r²SCAN relaxed the cells to zero pressure, though a cube keeps a shear stress of about 1 GPa, and aged them: it put a vacancy (neutral, and +2) or a proton at each O, or a hydride beside each metal atom, relaxed, undid that and relaxed again, and kept any form that was over 0.04 eV lower with no O–O or metal–metal bond. A wider search can still find lower ones. A sputtered or ALD film isn't made so, and its structure may differ.", "known_errors": "At 34 sites r²SCAN's search was repeated with twice the effort and another seed. Of their 60 forms, 49 kept their energy within 0.05 eV. Seven came out lower, by up to 0.4 eV (about 30% of r²SCAN's gap), and four higher, by up to 0.75. Forms in five compositions were relaxed again in cells eight times as large, in r²SCAN at the lower cutoff and with no new search. Some bare vacancies then gave their electrons to the band, and fell by 0.4 to 1.5 eV (30% of r²SCAN's gap or more), so the small cell can hold forms that a film wouldn't. They were all three neutral ones whose filled level lay within 0.3 eV of the conduction edge, three of 13 from there to 0.7, and seven of nine at +1 within 0.6, but none of 13 deeper forms. With electrons kept at the defect, 39 levels moved by 0.05 eV (root mean square; 4% of that gap), and 81 formation energies by 0.06, but 20 others, in which more than five atoms move over 0.5 Å, by 0.18 (15%). At the same structures, 16 r²SCAN levels differed in VASP by 0.04 eV, and 40 formation energies by 0.07 (root mean squares; 3 and 5% of the gap). From each method's conduction edge, 29 levels lay on average 0.57 eV higher in r²SCAN than in the RPA with G₀W₀'s edge, and 0.40 higher in HSE06 (19 and 14% of G₀W₀'s gap). DD-PBE0's and HISS's differed from the RPA's by 2 and 5% of it (root mean squares), though their gaps are 17% wider. Those tests were made before the hydroxyl was searched at −1. With about twice the starts its energy stayed within 0.05 eV at 17 of 24 sites, fell at six, by up to 0.3 eV (about 25% of r²SCAN's gap), and rose at one, by 0.4. A site then also starts from the whole cell's other minima, which lowered about one in eight, by a median of 0.3 eV and up to 1.2. Others may be missed by as much. In cells eight times as large, 20 forms with two electrons trapped beside one H were relaxed again too. Five of the nine whose filled level lay over r²SCAN's conduction edge or within 0.3 eV of it gave them to the band, but none of 11 deeper ones. With their electrons kept, their levels moved by 0.05 eV (root mean square; 3% of r²SCAN's gap). With the hydroxyl, 13 r²SCAN levels differed in VASP by 0.02 eV (2% of the gap), and 11 lay on average 0.57 eV over the RPA's, HSE06's 0.36 over, DD-PBE0's 0.04 under and HISS's 0.06 over (19, 12, 1 and 2% of G₀W₀'s gap). The correction for images puts its whole charge at the H, which by a model of two point charges lowers its level by about 0.02 eV.", "lab_check": "We found no measured thermodynamic level or formation energy of this defect in an amorphous film, so those and their trends with composition are unchecked. r²SCAN and HSE06 make H a shallow donor in crystalline ZnO, In₂O₃ and β-Ga₂O₃, as H or muonium is observed to be, while DD-PBE0 and HISS put its (+1/−1) level 0.3 eV under β-Ga₂O₃'s conduction edge. In dense amorphous InGaZnO₄ each method makes the lowest H⁺ stabler than the lowest H⁻ up to the conduction edge, in all eight cells, and in HSE06 no neutral atom was stable at any of 58 sites, as measured carriers and muons imply. A hydroxyl beside two trapped electrons, which was searched after that check, is stabler than the cell's lowest H⁺ at the edge in one of them in DD-PBE0 and HISS, and in none in r²SCAN or HSE06. With no bar set, H⁻'s filled level there (at the 50 or so sites where it stood out from the valence band) was on average 27% shallower in HSE06 than a measured state that grows with H but may be OH's, and 3 to 6% deeper in HISS and DD-PBE0. Five of hydrogen's harmonic wavenumbers in crystalline ZnO and In₂O₃ were 5.3% from measured ones in r²SCAN (root mean square, with the stretches' anharmonicity taken out), which just misses our bar of 5%. HSE06's gap of amorphous InGaZnO₄ is 21% under measured ones, and DD-PBE0's and HISS's are 8 to 9% over.", "cell": {"atoms": "In24 Ga24 Zn24 O96", "side_Å": 12.92, "film's_density_g/cm³": 5.84}, "site": "cell 3, site 119, an O that was chosen at random, apart from its cell's others", "cell's_gap_eV": {"r²SCAN": 1.26, "HSE06": 2.38, "DD-PBE0": 3.33, "HISS": 3.27, "HSE06, relaxed": 2.4}, "calculated_static_permittivity_in_the_correction": 13.1, "charges": [{"charge": "+1", "starting_structures": "58, of which 8 went to another place or bonding", "hydrogen_is": "a hydroxyl", "hydrogen": [{"nearest_O_Å": 0.973, "next_O_Å": 2.3, "between_those_O_Å": 3.19, "nearest_O's_metals": "Ga at 1.88 Å (4 O), Zn at 2.10 Å (5 O), Zn at 2.23 Å (5 O)", "Bader_charge_e": 0.6}], "from_the_chosen_site_Å": 3.19, "film's_change": {"furthest_move": "O by 0.99 Å", "move_over_0.5_Å": "3 O", "bonds_broken": "1 In–O and 1 Zn–O", "bonds_made": "1 In–O, 1 Ga–O and 1 Zn–O"}, "atoms_within_3.5_Å_xyz": "H 0.00 0.00 0.00; O -0.39 0.87 -0.21; O 0.38 -2.23 -0.43; Ga 0.16 2.13 1.07; Zn -2.34 0.37 -0.83; O 2.31 -0.31 0.95; O 1.36 -0.22 -2.12; O -2.37 -0.70 0.96; Zn 0.25 1.42 -2.28; O 0.15 -1.55 2.30; Zn 2.60 0.87 -0.54; Ga 2.04 -2.06 0.42; Zn -1.36 -0.27 2.61; O -0.20 1.28 2.68; Ga 0.55 -1.92 -2.22; In -1.24 -2.69 0.87; O 1.88 2.56 0.58; O -1.54 0.73 -2.77; In 1.71 -0.05 2.92", "H's_wavenumbers_cm⁻¹": [3614, 987, 713], "formation_energy_eV": {"r²SCAN": -1.02, "HSE06": -0.85, "DD-PBE0": -0.46, "HISS": -0.52, "HSE06, relaxed": -0.79}, "of_which_the_images'_correction_in_r²SCAN_eV": 0.09, "to_add_for_a_free_energy_eV": {"for its H, against 0.05 bar of H₂": {"100 °C": 0.45}}}, {"charge": "0", "searched_without": "any start from the hydroxyl beside trapped electrons, which with one electron may be a form too, and the lowest", "starting_structures": "2, of which 1 gave electrons to the conduction band", "hydrogen_is": "H on metal", "hydrogen": [{"nearest_O_Å": 2.219, "its_metals": "Zn at 1.71 Å (3 O), Zn at 2.00 Å (5 O)", "Bader_charge_e": -0.15}], "from_the_chosen_site_Å": 2.18, "film's_change": {"furthest_move": "O by 0.48 Å", "bonds_made": "1 Ga–O"}, "formation_energy_eV": {"r²SCAN": 2.02, "HSE06": 2.36, "DD-PBE0": 2.39, "HISS": 2.53, "HSE06, relaxed": 2.34}}, {"charge": "−1", "searched_as": "H⁻ on metal", "starting_structures": "45, of which 7 went to another place or bonding and 11 gave electrons to the conduction band", "hydrogen_is": "H on metal", "hydrogen": [{"nearest_O_Å": 2.339, "its_metals": "Zn at 1.62 Å (3 O), Zn at 1.75 Å (4 O)", "Bader_charge_e": -0.45}], "from_the_chosen_site_Å": 2.16, "film's_change": {"furthest_move": "O by 0.47 Å"}, "atoms_within_3.5_Å_xyz": "H 0.00 0.00 0.00; Zn -0.44 1.29 0.88; Zn 1.54 -0.84 0.03; O 0.50 -1.56 -1.67; Ga -1.28 -1.87 -1.20; O -0.15 0.25 2.58; O -2.36 -0.37 -1.09; Zn -1.03 -1.39 2.10; O 0.77 2.68 0.22; O 1.04 -2.19 1.39; O 2.64 0.37 -1.25; O -0.29 1.51 -2.57; O 2.61 0.53 1.49; O -1.53 -2.63 0.52; O -2.22 2.05 1.04; In 1.39 0.04 -2.93; Ga -1.95 0.59 -2.66; Ga 1.58 0.44 3.09", "H's_wavenumbers_cm⁻¹": [1720, 960, 564], "highest_filled_Kohn–Sham_level_with_over_8%_on_H,_where_near_or_over_the_valence_edge_eV": {"r²SCAN": -0.62, "HSE06": -1.57, "DD-PBE0": -2.49, "HISS": -2.35, "HSE06, relaxed": -1.63}, "formation_energy_eV": {"r²SCAN": 1.53, "HSE06": 1.43, "DD-PBE0": 1.02, "HISS": 1.11, "HSE06, relaxed": 1.42}, "of_which_the_images'_correction_in_r²SCAN_eV": 0.1, "a_lower_form_one_hop_away": {"hop": "H moves among the metals", "barrier_in_r²SCAN_eV": 1.05, "formation_energy_eV": {"r²SCAN": 1.13, "HSE06": 1.01, "DD-PBE0": 0.59, "HISS": 0.59, "HSE06, relaxed": 1.01}}, "to_add_for_a_free_energy_eV": {"for its H, against 0.05 bar of H₂": {"100 °C": 0.32, "250 °C": 0.44}}}, {"charge": "−1", "searched_as": "a hydroxyl beside two trapped electrons", "starting_structures": "93, of which 53 gave electrons to the conduction band, 6 trapped their charge elsewhere in the film and 12 went to another place or bonding", "hydrogen_is": "a hydroxyl", "hydrogen": [{"nearest_O_Å": 1.003, "next_O_Å": 1.52, "between_those_O_Å": 2.52, "nearest_O's_metals": "Ga at 1.83 Å (4 O), Zn at 1.97 Å (4 O)", "Bader_charge_e": 0.64}], "trapped_electrons": {"of_the_highest_filled_level": "In with 3 O has 20% (and gains 0.62 e), In with 5 O has 16% (and gains 0.53 e)", "closest_of_those_metals": "In–In at 2.79 Å, against 3.60 in the perfect film"}, "from_the_chosen_site_Å": 3.38, "film's_change": {"furthest_move": "O by 2.08 Å", "move_over_0.5_Å": "11 O, 1 Ga, 1 In and 2 Zn", "bonds_broken": "3 In–O, 3 Ga–O and 3 Zn–O", "bonds_made": "1 In–O, 3 Ga–O and 4 Zn–O"}, "atoms_within_3.5_Å_xyz": "H 0.00 0.00 0.00; O -0.45 0.36 -0.82; O 0.55 -0.57 1.30; Zn -2.34 -0.13 -0.57; Ga 1.95 0.70 1.37; Ga 0.35 0.28 -2.47; In 0.55 -2.60 0.66; O 1.89 2.07 0.21; O -2.31 -1.23 1.03; Zn 0.12 -0.34 3.14; O 3.23 -0.35 0.66; O -1.13 -3.07 -0.58; O 2.17 0.35 -2.53", "H's_wavenumbers_cm⁻¹": [2900, 1151, 979], "trapped_electrons'_Kohn–Sham_level_eV": {"r²SCAN": -0.62, "HSE06": -1.29, "DD-PBE0": -2.15, "HISS": -1.87, "HSE06, relaxed": -1.35}, "formation_energy_eV": {"r²SCAN": 0.64, "HSE06": 0.28, "DD-PBE0": -0.14, "HISS": -0.11, "HSE06, relaxed": 0.26}, "of_which_the_images'_correction_in_r²SCAN_eV": 0.05, "relaxed_at_+1,_in_r²SCAN_at_the_lower_cutoff": {"over_the_form_given_at_+1_eV": 1.64, "film's_furthest_atom_from_its_first_place_Å": 2.06}}], "level_(+1/−1)_from_the_conduction_edge_eV": {"r²SCAN": 0.83, "HSE06": 0.56, "DD-PBE0": 0.16, "HISS": 0.2, "HSE06, relaxed": 0.53}, "that_level_with_each_form_at_−1_eV": {"searched as H⁻ on metal": {"r²SCAN": 1.28, "HSE06": 1.14, "DD-PBE0": 0.74, "HISS": 0.82, "HSE06, relaxed": 1.11}, "searched as a hydroxyl beside two trapped electrons": {"r²SCAN": 0.83, "HSE06": 0.56, "DD-PBE0": 0.16, "HISS": 0.2, "HSE06, relaxed": 0.53}}, "that_level_with_the_lower_forms_one_hop_away_eV": {"r²SCAN": 0.83, "HSE06": 0.56, "DD-PBE0": 0.16, "HISS": 0.2, "HSE06, relaxed": 0.53}, "stable_charge_at_the_conduction_edge,_before_any_hop": {"r²SCAN": "+1", "HSE06": "+1", "DD-PBE0": "+1", "HISS": "+1", "HSE06, relaxed": "+1"}, "those_methods_agree_on_it": true, "notes": ["At charge +1, the film doesn't go back once the defect is undone, but in r²SCAN stays 0.06 eV over where it began.", "In the second form at −1, the film doesn't go back once the defect is undone, but in r²SCAN stays 1.16 eV over where it began."], "note_on_the_runs": "A run of rough relaxations has up to four, with the time of all and the steps of the longest.", "run_times": ["rough r²SCAN relaxations of a search, in our DFT code, 46 runs (168 to 169 atoms): 67 to 1,871 s each on 4 vCPUs (AMD EPYC, Intel Xeon).", "relaxations with a learned potential, and not DFT, 2 runs (169 atoms): 5 s each on one shared H100.", "rough r²SCAN relaxations of a search, in our DFT code, 13 runs (168 to 169 atoms): 38 to 257 s each on 8 vCPUs (AMD EPYC).", "r²SCAN relaxation and single point, in our DFT code, 8 runs (168 to 169 atoms): 173 to 555 s each on 8 vCPUs (AMD EPYC, Intel Xeon).", "single points in HSE06, DD-PBE0, HISS, with the search for lower states, in our DFT code, 4 runs (168 to 169 atoms): 38 to 72 s each on one H200.", "HSE06 relaxation and single point, in our DFT code, 4 runs (168 to 169 atoms): 26 to 42 s each on one H200.", "r²SCAN force constants by finite differences, in our DFT code, 3 runs (169 atoms): 242 to 439 s each on 8 vCPUs (AMD EPYC).", "the molecule H₂ in each method, in our DFT code (2 atoms): 114 s on 8 vCPUs (AMD EPYC).", "single points in HSE06, DD-PBE0, HISS, with the search for lower states, in our DFT code (169 atoms): 43 s on one H100.", "HSE06 relaxation and single point, in our DFT code (169 atoms): 27 s on one H100.", "single points in r²SCAN, HSE06, DD-PBE0, HISS, with the search for lower states, in our DFT code (168 atoms): 125 s on one H200.", "single points in HSE06, with the search for lower states, in our DFT code (168 atoms): 37 s on one H200."]}